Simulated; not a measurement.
{"formula": "Na2Ba2SrAl4F20", "space_group": "P2_1/c", "property": "orbital make-up of the electronic states", "method": {"name": "r²SCAN, with Löwdin's projections of the states", "program": "our DFT code", "known_error": "In our tests on 61 crystals, our DFT code and VASP agreed within 0.05 eV on a centre and 1 point on a share nine times in ten, but another choice of orbitals often changes a share by 10 to 60% of itself, and typically moves a centre by 0.1 eV, or by 0.3 for an early metal's d and 0.7 for a metal's p."}, "notes": ["Our DFT code projects the states on free atoms' orbitals, made orthogonal by Löwdin's method, and our own script averages over energy, so counts and shares are approximate.", "A shell's centre is the mean energy of the middle 80% of its filled states, over all its element's atoms, and its marks are the means around their 10% and 90% points. Its count includes its share of the bonds, so a formally empty shell has one too.", "What a shell has below the lowest energy that is counted, as in the 2s bands of N, O and F, is left out, so its count can be short.", "Energies are from the valence-band top, and states are counted down to −12 eV, or −17 for Ba 5p. A shell may have gaps between its marks, so its centre is a mean and needn't be a level. Weight in a distant band can pull a mark far out, and the centre too.", "The shares of the highest filled and the lowest empty state are means over any states that are degenerate with them. Those within 0.3 eV can differ, since a flatter band nearby can outweigh that state.", "The empty d shells of Ba and Sr are projected on for the shares, and not for the counts.", "The d shells of Ba and Sr are wide enough to take in part of the neighbours' states, so their weight in the filled states can be too high.", "These states are calculated without spin–orbit coupling, which would split Ba 5p.", "The remaining notes are on the crystal's structure and ground state.", "The gap of a halide in r²SCAN is typically 25 to 35% too narrow, by our tests."], "caution": "Some of these results are doubtful; see the notes after them.", "structure": {"cell": {"a": 5.233, "b": 20.233, "c": 8.735, "beta": 126.23}, "sites": [["Na", "4e", 0.2291, 0.0901, 0.7338], ["Ba", "4e", 0.0264, 0.2223, 0.0071], ["Sr", "2a", 0, 0, 0], ["Al", "4e", 0.2983, 0.6012, 0.2851], ["Al", "4e", 0.4787, 0.6374, 0.961], ["F", "4e", 0.0983, 0.6762, 0.8404], ["F", "4e", 0.121, 0.0995, 0.423], ["F", "4e", 0.184, 0.6043, 0.4421], ["F", "4e", 0.3088, 0.6891, 0.2791], ["F", "4e", 0.3082, 0.5136, 0.2998], ["F", "4e", 0.2888, 0.1021, 0.0153], ["F", "4e", 0.3119, 0.5672, 0.8066], ["F", "4e", 0.3413, 0.2067, 0.3827], ["F", "4e", 0.42, 0.5959, 0.1247], ["F", "4e", 0.4605, 0.1775, 0.6996]], "relaxed_in": "r²SCAN", "starting_structure": "a calculated one from the Materials Project"}, "values": {"filled_shells": {"Ba 5p": {"electrons_per_atom": 5.9, "centre_eV": -8.11, "lower_mark_eV": -8.2, "upper_mark_eV": -6.8}, "Al 3p": {"electrons_per_atom": 0.5, "centre_eV": -3.01, "lower_mark_eV": -4.6, "upper_mark_eV": -1.6}, "F 2p": {"electrons_per_atom": 5.7, "centre_eV": -1.51, "lower_mark_eV": -3.5, "upper_mark_eV": -0.2}}, "shares_within_0.3_eV_of_the_valence_band_top_percent": {"F 2p": 99, "the rest": 1}, "shares_within_0.3_eV_of_the_conduction_band_bottom_percent": {"Sr 4d": 7, "Al 3p": 3, "F 2p": 2, "Ba 5d": 1, "the rest": 87}, "shares_of_the_highest_filled_state_percent": {"F 2p": 99, "the rest": 1}, "shares_of_the_lowest_empty_state_percent": {"Sr 4d": 6, "Al 3p": 2, "Ba 5d": 1, "F 2p": 1, "the rest": 91}}, "ground_state": {"method": "r²SCAN", "program": "our DFT code", "energy_above_hull_meV_per_atom": 1, "magnetic_order": "none"}, "notes_on_the_results": {"notes": ["The highest energy at which Ba 5p holds most of the states is −7.98 eV, and the next band begins 2.55 eV above that.", "The rest of the states lies in shells that aren't named, such as most elements' outer s, or in no orbital, as between the atoms. At the conduction-band bottom it is so large that the named shells are a poor description. Most metals' empty p shells aren't projected on, so their neighbours' counts and shares take in part of that weight."]}, "run_times": {"this_property": ["Our DFT code, r²SCAN single point with density of states, 2 runs (58 atoms, 60 k-points, 264-point k-mesh for the density of states): 3.3 to 3.4 min each on 16 vCPUs (AMD EPYC).", "Of these, the runs added for the analysis of the shells (methods run: r²SCAN) used 53 vCPU-minutes.", "Of these, the runs added for the analysis of the band edges (methods run: r²SCAN) used 54 vCPU-minutes.", "A calculation may also rest on runs that weren't added for it."]}}